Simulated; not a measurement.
{"formula": "Cu2GeS3", "space_group": "Imm2", "property": "surface energy and work function", "of": {"face": "(1 0 1)", "terminations": ["2 Cu, with Ge at 0.09 Å beneath it as cut", "3 S, with Ge at 0.69 Å beneath it as cut"]}, "method": {"name": "r²SCAN on a slab", "program": "dft", "known_error": "In our r²SCAN tests, work functions were 0.2 eV too low on average and up to 0.7 (37 faces of 16 crystals), and five elements' mean surface energies within 21% of measurement; compounds' are untested."}, "notes": ["The surface stress is rough: in our test on one face of a metal, it went from 0.8 to 1.9 N/m with the mesh and the thickness.", "The cut breaks 5.6 Cu–S (2.27 Å) and 2.8 Ge–S (2.36 Å) bonds per nm², for the two new faces together.", "The slab's two sides differ, so its energy and stress are their means, and any pair of numbers is in the order of the terminations.", "The slab is bare and stoichiometric. A learned potential (PET-OMat) chose its cut and starting positions, from which r²SCAN relaxed it, with its middle held. A reconstruction may have been missed, and no other thickness was tried.", "The remaining notes are on the crystal's structure and ground state.", "r²SCAN puts Cu's and Ag's filled d levels too high, so such a compound's gap is typically 0.6 to 1.1 eV too narrow, and can close."], "caution": "Some of these results are doubtful; see the notes after them.", "values": {"mean_surface_energy_J_per_m2": 0.37, "work_function_eV": [4.78, 6.19], "mean_tensile_surface_stress_averaged_over_directions_N_per_m": 0.4, "outer_atoms_move_out_from_slab_middle_A": [{"Cu": -0.65}, {"S": -0.04}]}, "structure": {"cell": {"a": 3.748, "b": 11.104, "c": 5.277}, "sites": [["Cu", "4d", 0, 0.3334, 0], ["Ge", "2a", 0, 0, 0.0305], ["S", "2b", 0, 0.5, 0.2591], ["S", "4d", 0, 0.1678, 0.2563]], "relaxed_in": "r²SCAN", "starting_structure": "a calculated one from the Materials Project", "slab": {"atoms": 30, "thickness_A": 15.3, "surface_cell": {"a": 6.43, "b": 6.43, "gamma": 119.5}}}, "ground_state": {"method": "r²SCAN", "program": "dft", "energy_above_hull_meV_per_atom": 11, "magnetic_order": "none"}, "notes_on_the_results": {"notes": ["The atoms of so soft a crystal can stay where the learned potential left them, with forces under the limit, so the outer atoms' moves are unsure."]}, "run_times": {"this_property": ["The learned potential PET-OMat, first guess at the structure, which DFT may not use (6 atoms): 7 s on 4 vCPUs (AMD EPYC).", "The learned potential PET-OMat, screening and relaxations of candidate slabs, 3 runs (at most 112 atoms): from 33 s (1 face) to 2.5 min (14 faces) on 16 vCPUs, summing to 3.6 min.", "r²SCAN relaxation in a fixed cell, 3 runs (cell with vacuum): from 1.8 min (18 atoms, 70 k-points, 4 steps) to 6.5 min (36 atoms, 30 k-points, 4 steps) on 16 vCPUs, summing to 12 min.", "r²SCAN single point, 5 runs: from 29 s (18 atoms, 165 k-points, cell with vacuum) to 2.8 min (36 atoms, 72 k-points, cell with vacuum) on 16 vCPUs, summing to 7.0 min.", "r²SCAN single point (6 atoms, 1,782 k-points): 58 s on 4 vCPUs (AMD EPYC).", "Together these used 6.1 vCPU-hours.", "These runs were for 3 cuts of its faces together."]}}